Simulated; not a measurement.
{"formula": "Mg2Au6Sn", "space_group": "C2/m", "property": "orbital make-up of the electronic states", "method": {"name": "r²SCAN, with Löwdin's projections of the states", "program": "our DFT code", "known_error": "In our tests on 61 crystals, our DFT code and VASP agreed within 0.05 eV on a centre and 1 point on a share nine times in ten, but another choice of orbitals often changes a share by 10 to 60% of itself, and typically moves a centre by 0.1 eV, or by 0.3 for an early metal's d and 0.7 for a metal's p."}, "notes": ["Our DFT code projects the states on free atoms' orbitals, made orthogonal by Löwdin's method, and our own script averages over energy, so counts and shares are approximate.", "A shell's centre is the mean energy of the middle 80% of its filled states, over all its element's atoms, and its marks are the means around their 10% and 90% points. Its count includes its share of the bonds, so a formally empty shell has one too.", "Energies are from the Fermi level, and states are counted down to −12 eV, or −17 for Sn 5s and Sn 5p. A shell may have gaps between its marks, so its centre is a mean and needn't be a level. Weight in a distant band can pull a mark far out, and the centre too.", "Densities of states are of both spins, and are converged to about 5%, except beside narrow peaks and in dips. Those at the Fermi level are averaged over about 0.1 eV, so beside a steep edge they take in its tail.", "These states are calculated without spin–orbit coupling, which would split Au 5d and Sn 5p."], "caution": "Some of these results are doubtful; see the notes after them.", "structure": {"cell": {"a": 4.934, "b": 14.749, "c": 5.139, "beta": 118.47}, "sites": [["Mg", "4g", 0, 0.334, 0], ["Au", "4i", 0.3385, 0, 0.1663], ["Au", "8j", 0.1641, 0.1722, 0.3203], ["Sn", "2c", 0, 0, 0.5]], "relaxed_in": "r²SCAN", "starting_structure": "a calculated one from the Alexandria database"}, "values": {"filled_shells": {"Au 5d": {"electrons_per_atom": 9.8, "centre_eV": -4.76, "lower_mark_eV": -6.3, "upper_mark_eV": -3.1}, "Sn 5s": {"electrons_per_atom": 1.7, "centre_eV": -7.42, "lower_mark_eV": -10.1, "upper_mark_eV": -1.3}, "Sn 5p": {"electrons_per_atom": 3.0, "centre_eV": -4.2, "lower_mark_eV": -7.3, "upper_mark_eV": -0.7}}, "states_at_the_fermi_level_per_eV_per_atom": 0.28, "mean_states_per_eV_per_atom_in_ranges_from_the_fermi_level": {"−1.5 to 0 eV": 0.29, "−0.3 to 0 eV": 0.26, "0 to 0.3 eV": 0.28, "0 to 1.5 eV": 0.25}, "shares_at_the_fermi_level_percent": {"Sn 5p": 18, "Au 5d": 15, "Sn 5s": 3, "the rest": 64}, "states_at_the_fermi_level_per_eV_per_atom_of_its_element": {"Au 5d": 0.062, "Sn 5s": 0.083, "Sn 5p": 0.45}}, "ground_state": {"method": "r²SCAN", "program": "our DFT code", "energy_above_hull_meV_per_atom": 57, "magnetic_order": "none"}, "notes_on_the_results": {"notes": ["Within 1.5 eV of the Fermi level the density of states, per eV and atom and averaged over about 0.1 eV, is highest (0.32) at −0.55 eV. Within 1.5 eV of the Fermi level it is lowest (0.22) at +0.95 eV.", "The rest of the states lies in shells that aren't named, such as most elements' outer s, or in no orbital, as between the atoms. At the Fermi level it is so large that the named shells are a poor description. Most metals' empty p shells aren't projected on, so their neighbours' counts and shares take in part of that weight."]}, "run_times": {"this_property": ["Our DFT code, r²SCAN single point with density of states (9 atoms, 648 k-points, 3,840-point k-mesh for the density of states): 71 s on 16 vCPUs (AMD EPYC)."]}}